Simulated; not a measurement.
{"material": "amorphous Ti₄₈Ta₂₅Nb₇Te₂₀ oxide", "nominal_atomic_percent": {"Nb": 2.22, "O": 68.35, "Ta": 7.91, "Te": 6.33, "Ti": 15.19}, "how_its_cells_were_made": "The learned potential PET-MAD-S 1.6 cooled 6 melts of about 99 atoms (starting temperature 2900 to 3900 K) at 64 to 86 K/ps, with its pressure corrected to DFT's, to 45% of their starting temperature, and then to 300 K in a few ps. VASP, in r²SCAN+rVV10 without spin, then relaxed each glass's atoms and volume at 0 K. Springs kept the hot anions from pairing. So fast a quench leaves more disorder than a real glass has, and the composition may really crystallise or unmix.", "cells": 6, "density": {"method": "The volume that VASP's r²SCAN+rVV10 gave after the learned potential's quench.", "known_error": "It was 4% from the measured density (root mean square) in 45 oxide glasses and dense films.", "g_per_cm3": 5.39}, "thermal_conductivity": {"method": "Calculated by the harmonic theory of Allen and Feldman, in r²SCAN+rVV10 without spin, by our plane-wave PAW DFT code. That relaxed each cell's atoms again at its volume, to 0.003 eV/Å, and found its force constants by perturbation theory, at 500 eV and Γ. They were interpolated to 4×4×4 wavevectors, with the long-ranged forces of the Born charges. A mode's diffusivity sums its couplings to the others by the heat flux, and we gave that sum's delta function a Gaussian's standard deviation of 1.1 to 1.2 meV, which is four spacings of the lower half of the modes. The modes have Bose–Einstein statistics, and the structure is frozen at every temperature. Anharmonicity, the long free paths of sound waves, any electrons' heat and a film's interfaces are left out.", "known_error": "It usually reads low, and it failed its check on films. For about 55 bulk oxide glasses at room temperature, it gave a median 0.8 of the measured value, and 0.65 to 1.1 for eight in ten. About a quarter of those were measured as diffusivities, which we multiplied by our own heat capacities. For 19 oxide and nitride films the median was 0.8 too, but that range was 0.5 to 1.6, and it predicted the changes between one laboratory's films no better than assuming none. In–Zn and In–Ga–Zn oxides read 0.45 to 0.75, and no oxide of Hf or Zr could be checked. Other temperatures are nearly unchecked, and the cold values can be much lower still, as Si₃N₄'s was at 100 K.", "numerical_tests": "In tests on three to fourteen oxide cells each, other k-points, a higher cutoff or HSE06 moved the value at 300 K by under 2%. Twice the atoms moved Al₂O₃'s by 2%, and SiO₂'s by −1 ± 8%. VASP's force constants, with our own sum, agreed within 3% in two cells.", "cautions": ["Some of these results are doubtful; see the notes after them."], "at_300_k_w_per_m_k": 0.776, "its_standard_error_over_the_cells": 0.02, "by_cell_at_300_k_w_per_m_k": {"1": 0.741, "2": 0.781, "3": 0.756, "4": 0.852, "5": 0.766, "6": 0.761}, "thermal_diffusivity_at_300_k_mm2_per_s": 0.333, "by_temperature_w_per_m_k": {"100 K": 0.371, "150 K": 0.522, "200 K": 0.634, "250 K": 0.716, "300 K": 0.776, "400 K": 0.854, "500 K": 0.9, "600 K": 0.927}, "notes_on_the_results": {"cautions": ["In cells 1, 4 and 5, some interpolated modes away from Γ are imaginary, and are left out."]}}, "minimum_thermal_conductivity": {"method": "Cahill and Pohl's formula, for comparison, with the speeds of sound from Voigt's averages of VASP's r²SCAN+rVV10 elastic constants. For those a learned potential proposed how the ions follow a strain.", "known_error": "For about 75 oxides and nitrides, the value at 300 K was a median 1.0 times the measured one, and 0.7 to 1.6 for eight in ten. Such cells' Young's moduli average about a fifth under the measured ones, so the speeds are probably a tenth low.", "longitudinal_and_transverse_speeds_km_per_s": [4.37, 2.37], "at_300_k_w_per_m_k": 0.84, "at_high_temperature_w_per_m_k": 0.91}, "thermodynamics": {"method": "Our harmonic sums over the same r²SCAN+rVV10 modes of our DFT code, at constant volume.", "known_error": "They weren't checked against measurements. They leave out anharmonicity, expansion, the glass transition and the configurational entropy.", "heat_capacity_j_per_g_k": {"100 K": 0.177, "150 K": 0.267, "200 K": 0.338, "250 K": 0.392, "300 K": 0.432, "400 K": 0.484, "500 K": 0.515, "600 K": 0.534}, "vibrational_entropy_at_300_k_j_per_k_and_mole_of_atoms": 19.5, "zero_point_energy_mev_per_atom": 71.3}, "vibrations": {"method": "Our sums over the same harmonic r²SCAN+rVV10 modes and Allen–Feldman diffusivities of our DFT code, with the cells pooled. A participation ratio is 1 where all atoms share a mode's energy equally.", "known_error": "They weren't checked against measurements. In four cells of various glasses, VASP's wavenumbers agreed within about 5 cm⁻¹ (root mean square). So small a cell describes the lowest band poorly, and overstates a localised mode's participation ratio.", "columns": ["per cent of the modes", "their mean diffusivity in mm²/s", "per cent of the conductivity at 300 K", "their mean participation ratio at Γ", "per cent of the infrared intensity at Γ, by the Born charges of every cell"], "by_wavenumber_per_cm": {"0 to 50": [2.2, 0.74, 6.7, 0.21, 0.2], "50 to 100": [7.2, 0.444, 12.7, 0.24, 0.8], "100 to 150": [8.0, 0.365, 11.5, 0.34, 1.7], "150 to 200": [8.5, 0.344, 11.2, 0.42, 3.5], "200 to 250": [8.9, 0.341, 11.2, 0.44, 5.8], "250 to 300": [8.5, 0.33, 9.8, 0.42, 6.7], "300 to 350": [7.5, 0.312, 7.8, 0.42, 8.3], "350 to 400": [6.9, 0.274, 5.9, 0.38, 7.7], "400 to 450": [6.4, 0.26, 4.9, 0.35, 8.0], "450 to 500": [6.1, 0.247, 4.1, 0.32, 9.6], "500 to 550": [5.1, 0.252, 3.2, 0.28, 10.1], "550 to 600": [4.8, 0.255, 2.8, 0.26, 10.3], "600 to 650": [4.6, 0.261, 2.4, 0.26, 8.4], "650 to 700": [4.1, 0.237, 1.8, 0.24, 7.4], "700 to 750": [2.0, 0.299, 1.0, 0.22, 3.1], "750 to 800": [2.3, 0.347, 1.1, 0.25, 2.9], "800 to 850": [2.3, 0.334, 1.0, 0.23, 2.0], "850 to 900": [2.2, 0.274, 0.7, 0.18, 1.7], "900 to 950": [1.7, 0.198, 0.3, 0.11, 1.5], "950 to 1000": [0.5, 0.09, 0.0, 0.07, 0.3]}}, "dielectric_response": {"method": "Perturbation theory in r²SCAN+rVV10 by our DFT code, on a shifted 2×2×2 mesh, with the ions' part from the harmonic modes at Γ. One soft mode can dominate that part in a cell, so these are medians over every cell.", "known_error": "These weren't themselves checked against measurements. In 356 oxide cells both constants were a median 2% above those of a method in VASP, whose static constant erred by about 25% against measured oxides. That one was 1.6 to 1.8 times too high for five of nine films with much La or Zr, and only 0.4 to 0.6 of the four highest measured constants, those of Nb₂O₅, SrTa₂O₆, LaLuO₃ and a bismuth borate.", "electronic_dielectric_constant": 4.93, "static_dielectric_constant": 25.5, "mean_born_charges_e": {"Nb": 6.34, "O": -2.53, "Ta": 6.5, "Te": 4.49, "Ti": 5.25}}, "run_times": ["r²SCAN+rVV10 relaxation, perturbation theory with a field and Allen–Feldman sums in our DFT code, 6 runs (98 to 101 atoms): 521 to 681 s each on 16 vCPUs (AMD EPYC)."]}